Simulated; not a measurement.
{"formula": "Pt2AgIn4", "space_group": "R-3m", "property": "electric field gradients and quadrupole couplings", "method": {"name": "r²SCAN", "program": "dft", "known_error": "These runs use's own PAW data, which differ from the ground state's."}, "notes": ["The gradients are for atoms at rest. Vzz is the tensor's principal value of largest size. A coupling is the size of eQVzz/h, for the isotope's tabulated quadrupole moment Q (Stone, IAEA, INDC(NDS)-0833, 2021). A site's number counts its element's sites in the structure's order.", "Spin–orbit coupling is left out, which can move the gradients at and beside Pt and In. In our tests it moved some heavy elements' by next to nothing, and Bi's in Bi₂Se₃ by over half.", "At Ag, In1 and In2, a coarser mesh of k-points may change the gradient by up to a quarter, or by 0.04 × 10²¹ V/m² where it is small.", "We haven't compared a gradient at Pt with measurement, so the known error doesn't cover it."], "structure": {"cell": {"a": 4.354, "c": 28.231}, "sites": [["Pt", "6c", 0, 0, 0.098], ["Ag", "3a", 0, 0, 0], ["In", "6c", 0, 0, 0.1979], ["In", "6c", 0, 0, 0.3901]], "relaxed_in": "r²SCAN", "starting_structure": "a calculated one from the Alexandria database"}, "values": {"sites": {"Pt": {"Vzz_1e21_V_per_m2": -12.2, "asymmetry": 0.0, "Vzz_axis": "along c (along its bonds to Ag and In)"}, "Ag": {"Vzz_1e21_V_per_m2": -14.8, "asymmetry": 0.0}, "In1": {"Vzz_1e21_V_per_m2": -1.69, "asymmetry": 0.0, "isotope": "115In", "quadrupole_coupling_size_MHz": 31.6, "highest_NQR_line_MHz": 5.26}, "In2": {"Vzz_1e21_V_per_m2": 10.3, "asymmetry": 0.0, "isotope": "115In", "quadrupole_coupling_size_MHz": 193, "highest_NQR_line_MHz": 32.1}}}, "ground_state": {"method": "r²SCAN", "program": "dft", "energy_above_hull_meV_per_atom": 91, "magnetic_order": "none"}, "notes_on_the_results": {"notes": ["By Löwdin's projections in the DFT code, Pt's d orbitals hold 9.13 electrons, and dxy + dx²−y² − (dxz + dyz)/2 − dz² is 0.00, with z along the axis of Vzz. These counts move charge from anions to cations, so they compare only between sites with like neighbours, and to about 0.03 electron. A positive imbalance makes Vzz more positive, but uneven p orbitals, which aren't counted, often outweigh it.", "The gradient at Pt is what is left of large parts that cancel."]}, "run_times": {"this_property": ["r²SCAN single point with electric field gradients (7 atoms, 2,700 k-points): 46 s on 4 vCPUs (Intel Xeon).", "r²SCAN single point with electric field gradients on a coarser k-mesh as a check (7 atoms, 1,350 k-points): 69 s on 4 vCPUs (Intel Xeon).", "r²SCAN single point (7 atoms, 722 k-points): 23 s on 4 vCPUs (AMD EPYC).", "Together these used 9.2 vCPU-minutes."]}}